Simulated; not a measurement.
{"material": "amorphous SiO₂/largely crystalline HfO₂ with an oxide layer of 75% Li and 25% Th", "family": "dipole layers between amorphous silica and largely crystalline hafnia", "design": {"dopant": "Th", "codopant": "Li", "share": 75}, "added_cations_1e14_per_cm2": {"Li": 5.44, "Th": 1.81}, "method": "Learned potentials made this structure. NEP89 quenched the two films, and PET-MAD relaxed them, and then, with every mass set to 25 u, melted the middle of the stack at 5000 K, held it at 3200 K for 4.5 ps, cooled it to 1400 K in 9 ps and then to 100 K, and relaxed it. r²SCAN at 500 eV (PAW, Γ point, dipole correction) then relaxed it for up to 12 steps, towards 0.12 eV/Å. Atoms tagged 0 stayed where the potentials put them, and those tagged 2 moved as one body. The undoped stacks' and crystalline oxides' values were calculated beforehand in the DFT code, with the same PAW files. A threshold shift is the vacuum step of a blank, which is the same stack with a layer of HfO₂, less this stack's.", "check_against_measurements": "This method missed its check: for six elements, differences between mean shifts were 0.32 V off, where 0.25 was allowed and predicting no change gives 0.44. That supports a large change's direction, and not its size. The other quantities are unchecked. No measured shift was compared for Li. No measured shift was compared for Th.", "limits": "There is no silicon channel, gate metal or fixed charge, and the layer was put at the interface by hand. The potentials have no explicit long-range electrostatics. PET-MAD's energies favour large dipoles more than r²SCAN's do, so it probably exaggerates differences between layers. The slab's free faces can set its gap. The melt's height is fixed by an assumed volume for each oxide, which the added thickness mostly repeats.", "note": "This is one small glass. Its step scatters from glass to glass by 0.6 to 1.2 V, depending on the layer, so only the mean of many is a prediction. A state's shares are as the DFT code divides it among the atoms, and another division would give other shares.", "zero_of_the_shifts": "The blank only adds HfO₂ to HfO₂, which should shift nothing, yet its vacuum step lies 0.26 ± 0.05 V from that of the stack with no layer, for an unknown cause. So the zero of these shifts is unsure by about that much, and those from the blank were mostly more negative than the measured ones.", "threshold_shift_of_all_cells_V": {"mean": -0.895, "standard_error": 0.072, "cells": 128, "mean_from_the_stack_with_no_layer": -0.631}, "r2SCAN": {"vacuum_step_hafnia_less_silica_eV": 0.49, "slab_gap_eV": 3.761, "highest_filled_state_shares": {"Si": 0.0, "O": 0.95, "Hf": 0.04, "Li": 0.0, "Th": 0.01}, "lowest_empty_state_shares": {"Si": 0.22, "O": 0.69, "Hf": 0.04, "Li": 0.05, "Th": 0.0}, "threshold_shift_V": -1.342, "largest_force_left_eV_per_angstrom": 0.106, "dopants": {"Li": {"effective_coordination_number": 3.14, "oxygen_bond_angstrom": 1.971, "share_of_its_oxygens_on_Si": 0.6, "share_of_its_oxygens_on_Hf": 0.55}, "Th": {"effective_coordination_number": 5.25, "oxygen_bond_angstrom": 2.298, "share_of_its_oxygens_on_Si": 0.18, "share_of_its_oxygens_on_Hf": 0.82}}, "Si_O_Si_bridges": 43, "oxygens_on_one_Si": 10, "O_O_bonds": 0}, "structure_from_the_learned_potentials": {"cell_angstrom": [10.5, 10.5, 28.0], "elements": "Si O Si O O O O O O Si O O O O Si Si O Si O Si O O O O Si O Si Si O O Si O O Si Si Si O O O Si O Si O O O Si Si Si Si O O O O O O O O O O O Si Si O O Si O O Si O O O O O O O Hf Hf O O Hf O O O Hf O O Hf O Hf O O Hf O Hf O O Hf Hf O O Hf O O Hf O O O O Hf Hf Hf O O O O O Hf O Hf O O O O O O O O Hf Hf O O O Hf Hf Hf O O O O O O Hf Hf O Li O O Li Li Th Li O O O O O Li Th Li", "tags": "000101000011010100011110011110011111011001010010000110010001110111100011112121111121212121212111112212112121222211122122222112111221221212221222111111111111111", "positions_angstrom": [[9.522, 5.212, 6.52], [1.116, 10.161, 7.73], [8.882, 2.516, 6.513], [3.368, 8.357, 12.657], [2.77, 6.05, 5.687], [7.33, 5.174, 11.792], [8.828, 3.955, 5.736], [6.67, 3.954, 9.086], [2.35, 8.626, 5.805], [1.227, 9.735, 6.14], [6.938, 0.455, 12.894], [5.236, 9.897, 14.656], [7.623, 1.512, 6.246], [4.644, 8.192, 10.274], [9.323, 7.994, 6.459], [3.457, 4.415, 9.217], [2.025, 3.406, 5.425], [4.542, 7.228, 8.97], [2.175, 1.933, 7.476], [3.061, 0.938, 11.44], [8.305, 1.01, 10.598], [0.12, 1.172, 9.274], [3.213, 2.518, 11.839], [5.944, 7.46, 8.152], [6.15, 8.318, 6.772], [4.382, 0.028, 11.56], [6.535, 9.626, 13.738], [9.939, 7.763, 9.623], [2.648, 0.767, 9.873], [8.635, 5.38, 7.887], [1.447, 2.0, 6.018], [8.114, 2.809, 12.584], [6.072, 2.7, 11.138], [8.182, 1.223, 12.216], [8.851, 5.534, 11.278], [2.026, 3.648, 11.682], [1.71, 0.561, 5.297], [4.254, 3.058, 9.389], [6.008, 8.608, 12.449], [3.375, 7.465, 6.256], [9.518, 6.581, 5.677], [6.765, 3.662, 12.322], [7.717, 8.217, 6.352], [4.32, 5.734, 9.595], [3.365, 7.484, 7.881], [2.111, 4.739, 6.401], [0.782, 5.61, 13.352], [8.258, 4.146, 8.862], [6.875, 0.624, 7.412], [3.033, 4.495, 7.696], [9.944, 7.774, 7.966], [5.793, 3.878, 13.541], [0.697, 2.91, 12.129], [5.924, 9.937, 6.864], [8.842, 2.826, 8.111], [9.691, 9.32, 10.038], [4.935, 7.755, 5.8], [0.576, 4.932, 6.899], [10.242, 9.147, 5.771], [0.673, 6.925, 10.101], [9.228, 0.28, 9.472], [5.798, 2.679, 9.543], [5.98, 1.523, 8.404], [8.631, 6.979, 10.496], [4.557, 8.912, 11.742], [9.211, 4.398, 10.156], [3.231, 0.846, 16.917], [1.67, 0.915, 8.628], [10.326, 1.927, 6.141], [8.086, 10.448, 8.257], [2.102, 4.214, 10.128], [9.947, 5.482, 12.432], [6.781, 0.829, 16.851], [8.549, 6.022, 19.019], [1.448, 4.512, 22.698], [0.599, 1.528, 13.618], [8.453, 5.957, 21.168], [9.487, 0.688, 12.929], [0.443, 9.034, 17.493], [10.158, 7.471, 18.519], [0.493, 10.234, 14.665], [2.855, 3.913, 18.013], [6.696, 2.121, 20.692], [10.043, 2.163, 18.508], [1.441, 2.068, 22.635], [1.449, 1.223, 18.849], [3.197, 3.364, 22.274], [5.5, 3.18, 17.367], [6.698, 3.371, 22.278], [2.462, 9.051, 15.392], [4.951, 9.762, 22.695], [3.338, 2.037, 18.507], [10.195, 7.364, 20.677], [2.059, 4.004, 16.088], [8.452, 0.846, 19.007], [0.143, 3.722, 17.336], [1.374, 0.084, 16.557], [3.142, 6.144, 18.384], [6.701, 10.091, 20.881], [8.454, 9.769, 22.692], [6.709, 2.026, 18.462], [3.201, 4.835, 20.883], [3.826, 3.854, 15.275], [6.799, 7.059, 18.525], [10.197, 10.09, 20.871], [1.423, 2.128, 15.294], [3.196, 2.114, 20.687], [0.689, 4.856, 14.748], [4.951, 0.705, 21.172], [10.201, 8.618, 22.261], [1.449, 0.702, 21.16], [10.19, 2.118, 20.681], [6.423, 8.302, 16.97], [2.575, 6.039, 16.43], [8.31, 3.332, 18.427], [8.449, 2.076, 22.644], [4.951, 5.953, 21.171], [3.711, 7.938, 17.83], [3.202, 8.616, 22.265], [6.711, 7.369, 20.686], [3.204, 7.362, 20.682], [3.203, 10.087, 20.874], [4.945, 4.514, 22.703], [9.773, 6.564, 16.758], [10.03, 0.976, 16.883], [1.45, 7.321, 22.63], [8.394, 8.517, 18.585], [1.704, 8.977, 13.624], [8.83, 4.765, 17.064], [8.46, 7.325, 22.643], [6.7, 4.842, 20.889], [5.069, 6.003, 19.078], [8.449, 0.709, 21.166], [1.45, 5.948, 21.164], [5.895, 4.343, 15.693], [4.944, 2.071, 22.648], [7.885, 3.969, 15.525], [4.956, 7.322, 22.641], [8.45, 4.519, 22.699], [10.2, 4.835, 20.878], [1.288, 6.271, 19.066], [6.706, 8.619, 22.271], [10.196, 3.365, 22.27], [1.452, 9.762, 22.685], [5.003, 0.846, 15.989], [0.913, 7.187, 13.701], [6.911, 5.706, 17.023], [7.236, 7.052, 15.446], [0.648, 5.264, 9.386], [8.334, 9.858, 16.801], [6.912, 7.372, 11.321], [1.94, 0.339, 12.496], [5.402, 6.197, 14.937], [4.992, 1.075, 19.109], [2.167, 5.005, 12.596], [7.696, 8.91, 14.59], [0.86, 6.719, 15.77], [4.42, 7.975, 15.832], [4.125, 4.832, 13.694]]}, "structure_after_r2SCAN": {"cell_angstrom": [10.5, 10.5, 28.0], "elements": "Si O Si O O O O O O Si O O O O Si Si O Si O Si O O O O Si O Si Si O O Si O O Si Si Si O O O Si O Si O O O Si Si Si Si O O O O O O O O O O O Si Si O O Si O O Si O O O O O O O Hf Hf O O Hf O O O Hf O O Hf O Hf O O Hf O Hf O O Hf Hf O O Hf O O Hf O O O O Hf Hf Hf O O O O O Hf O Hf O O O O O O O O Hf Hf O O O Hf Hf Hf O O O O O O Hf Hf O Li O O Li Li Th Li O O O O O Li Th Li", "tags": "000101000011010100011110011110011111011001010010000110010001110111100011112121111121212121212111112212112121222211122122222112111221221212221222111111111111111", "positions_angstrom": [[9.522, 5.212, 6.52], [1.116, 10.161, 7.73], [8.882, 2.516, 6.513], [3.417, 8.317, 12.614], [2.77, 6.05, 5.687], [7.384, 5.124, 11.798], [8.828, 3.955, 5.736], [6.67, 3.954, 9.086], [2.35, 8.626, 5.805], [1.227, 9.735, 6.14], [7.024, 0.386, 12.883], [5.316, 9.758, 14.557], [7.623, 1.512, 6.246], [4.595, 8.221, 10.224], [9.323, 7.994, 6.459], [3.466, 4.408, 9.218], [2.025, 3.406, 5.425], [4.542, 7.228, 8.97], [2.175, 1.933, 7.476], [3.1, 0.905, 11.437], [8.298, 1.001, 10.566], [0.118, 1.168, 9.257], [3.288, 2.484, 11.809], [5.944, 7.46, 8.152], [6.15, 8.318, 6.772], [4.436, 0.015, 11.518], [6.623, 9.512, 13.656], [9.947, 7.752, 9.628], [2.648, 0.75, 9.868], [8.635, 5.38, 7.887], [1.447, 2.0, 6.018], [8.175, 2.745, 12.554], [6.11, 2.67, 11.124], [8.257, 1.158, 12.194], [8.903, 5.493, 11.28], [2.087, 3.593, 11.696], [1.71, 0.561, 5.297], [4.274, 3.057, 9.37], [6.066, 8.562, 12.333], [3.375, 7.465, 6.256], [9.518, 6.581, 5.677], [6.826, 3.594, 12.315], [7.717, 8.217, 6.352], [4.34, 5.727, 9.58], [3.365, 7.484, 7.881], [2.111, 4.739, 6.401], [0.836, 5.51, 13.353], [8.258, 4.146, 8.862], [6.875, 0.624, 7.412], [3.033, 4.495, 7.696], [9.944, 7.774, 7.966], [5.833, 3.797, 13.506], [0.768, 2.841, 12.134], [5.924, 9.937, 6.864], [8.842, 2.826, 8.111], [9.694, 9.308, 10.026], [4.935, 7.755, 5.8], [0.576, 4.932, 6.899], [10.242, 9.147, 5.771], [0.705, 6.935, 10.076], [9.233, 0.267, 9.466], [5.81, 2.671, 9.544], [5.98, 1.523, 8.404], [8.669, 6.942, 10.506], [4.589, 8.901, 11.706], [9.241, 4.377, 10.134], [3.404, 0.608, 16.776], [1.67, 0.915, 8.628], [10.326, 1.927, 6.141], [8.086, 10.448, 8.257], [2.13, 4.189, 10.141], [10.013, 5.422, 12.405], [6.921, 0.561, 16.699], [8.667, 5.734, 18.871], [1.566, 4.19, 22.549], [0.656, 1.449, 13.643], [8.571, 5.635, 21.019], [9.595, 0.599, 12.807], [0.514, 8.802, 17.369], [10.263, 7.205, 18.399], [0.543, 10.133, 14.606], [2.954, 3.712, 17.923], [6.814, 1.8, 20.543], [10.141, 1.94, 18.384], [1.559, 1.747, 22.486], [1.577, 0.98, 18.6], [3.315, 3.043, 22.125], [5.501, 2.838, 17.277], [6.816, 3.05, 22.129], [2.522, 8.913, 15.321], [5.069, 9.441, 22.546], [3.533, 1.822, 18.336], [10.313, 7.042, 20.528], [2.143, 3.877, 16.054], [8.568, 0.559, 18.856], [0.228, 3.538, 17.266], [1.497, -0.076, 16.537], [3.26, 6.005, 18.302], [6.819, 9.77, 20.732], [8.572, 9.447, 22.543], [6.82, 1.724, 18.327], [3.319, 4.514, 20.734], [3.889, 3.707, 15.206], [6.926, 6.799, 18.408], [10.316, 9.769, 20.722], [1.556, 1.974, 15.298], [3.314, 1.792, 20.538], [0.716, 4.684, 14.701], [5.069, 0.384, 21.023], [10.319, 8.296, 22.112], [1.567, 0.381, 21.011], [10.308, 1.796, 20.532], [6.564, 8.037, 16.843], [2.669, 5.915, 16.343], [8.386, 3.063, 18.273], [8.567, 1.754, 22.495], [5.069, 5.632, 21.022], [3.807, 7.817, 17.796], [3.32, 8.295, 22.116], [6.829, 7.048, 20.537], [3.323, 7.041, 20.533], [3.321, 9.766, 20.725], [5.063, 4.193, 22.554], [9.82, 6.358, 16.617], [10.11, 0.79, 16.751], [1.568, 6.999, 22.481], [8.508, 8.248, 18.497], [1.731, 8.885, 13.585], [8.915, 4.511, 16.926], [8.579, 7.004, 22.494], [6.818, 4.52, 20.74], [5.186, 5.746, 18.922], [8.567, 0.388, 21.017], [1.568, 5.627, 21.015], [5.943, 4.13, 15.654], [5.062, 1.75, 22.499], [7.913, 3.668, 15.435], [5.074, 7.0, 22.492], [8.568, 4.198, 22.55], [10.318, 4.514, 20.729], [1.384, 6.003, 18.926], [6.824, 8.297, 22.122], [10.314, 3.044, 22.121], [1.57, 9.441, 22.536], [5.141, 0.701, 15.864], [0.983, 7.074, 13.717], [6.992, 5.433, 16.919], [7.261, 6.86, 15.35], [0.661, 5.234, 9.491], [8.494, 9.604, 16.714], [6.948, 7.184, 11.436], [2.011, 0.298, 12.501], [5.435, 6.04, 14.899], [5.12, 0.759, 18.968], [2.232, 4.956, 12.591], [7.779, 8.724, 14.438], [0.963, 6.625, 15.735], [4.512, 7.874, 15.792], [4.224, 4.862, 13.751]]}, "run_times": ["melt and quench of 2 cells with the learned potential PET-MAD, 64 runs (159 atoms): 2,558 to 6,768 s each on 4 vCPUs (AMD EPYC, Intel Xeon).", "r²SCAN relaxation, 128 runs (159 atoms): 116 to 1,027 s each on 16 vCPUs (AMD EPYC, Intel Xeon).", "HSE06 single point, 4 runs (159 atoms): 545 to 753 s each on 16 vCPUs (Intel Xeon)."]}